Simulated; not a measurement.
{"formula": "CuInGa", "space_group": "P4_2/mmc", "property": "electric field gradients and quadrupole couplings", "method": {"name": "r²SCAN", "program": "dft", "known_error": "In our tests on 74 crystals, 83 quadrupole couplings of various elements lay typically 10% from the measured ones, and within 25% four times in five, though small ones can be far off."}, "notes": ["Spin–orbit coupling is left out, which can move the gradients at and beside In. In our tests it moved some heavy elements' by next to nothing, and Bi's in Bi₂Se₃ by over half."], "caution": "Some of these results are doubtful; see the notes after them.", "values": {"sites": null}, "structure": {"cell": {"a": 4.246, "c": 6.132}, "sites": [["Cu", "2c", 0, 0.5, 0], ["In", "2e", 0, 0, 0.25], ["Ga", "2f", 0.5, 0.5, 0.25]], "relaxed_in": "r²SCAN", "starting_structure": "a calculated one from the Open Quantum Materials Database"}, "ground_state": {"method": "r²SCAN", "program": "dft", "energy_above_hull_meV_per_atom": 50, "magnetic_order": "none"}, "notes_on_the_results": {"notes": ["The gradients are for atoms at rest. Vzz is the tensor's principal value of largest size, in 10²¹ V/m², and η its asymmetry. C_Q is the size of eQVzz/h, for ⁶³Cu, which has spin 3/2 and Q = −220 mb (Stone, IAEA, INDC(NDS)-0833, 2021). None is given as a value, since a gradient at Cu didn't settle.", "The gradient at Cu didn't settle, since its Vzz of about +0.21 changes by 0.09 on a coarser mesh of k-points.", "Vzz at other sites: In −1.19, Ga +1.32.", "At another element's site that isn't called unsure, a coarser mesh of k-points may change the gradient by up to a quarter, or by 0.04 × 10²¹ V/m² where it is small."]}, "run_times": {"this_property": ["r²SCAN single point with electric field gradients (6 atoms, 3,528 k-points): 16 s on 16 vCPUs (Intel Xeon).", "r²SCAN single point with electric field gradients (6 atoms, 1,694 k-points): 21 s on 4 vCPUs (Intel Xeon).", "Together these used 5.7 vCPU-minutes."]}}